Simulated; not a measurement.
{"formula": "MgTiO3", "space_group": "R-3", "property": "thermal expansion", "method": {"name": "the quasi-harmonic approximation to first order (Grüneisen's relation), by finite displacements in r²SCAN", "program": "The DFT code for the forces and stresses, with our own scripts for the phonons and their sums", "known_error": "In our test of r²SCAN on 31 insulators without moments, mostly simple and all bonded in three dimensions, the mean coefficient near 300 K was typically 9% from the measured one, and nine in ten were within 20%, while the seven whose axes were compared, all uniaxial, were typically 1 × 10⁻⁶/K off along an axis and 4 at worst, which a crystal that expands more may exceed."}, "notes": ["The phonons are frozen waves at one special wavevector, in a supercell of 20 atoms, with the crystal pulled and pushed by up to 0.8%.", "The modes and the stiffness are kept as at 0 K, so above 300 K a real crystal's coefficient usually rises further than these do.", "The full quasi-harmonic approximation, which lets the crystal soften as it swells and here, as a simplification, takes each frequency as a straight line in the strain, tends to overshoot in insulators.", "In our test, a finer set of wavevectors typically moved the Grüneisen parameter of a group of modes by under 0.1, but by up to 0.4, and its mean frequency by up to 6%.", "The listed modes are at the volume of 0 K, and their Grüneisen parameters are for pressure from all sides. A single mode's is less sure than a group's, above all at a low frequency.", "Left out are defects, melting and other changes of phase, and any anharmonicity beyond the modes' shift with strain.", "A mean coefficient is over the directions, and at one temperature unless a range is named. The bulk moduli are Reuss's bound. Those at 0 and 300 K are the static lattice's at those temperatures' volumes, so they have only the softening that comes from swelling. The modes are grouped by frequency, and their Grüneisen parameters are weighted by heat capacity. Those, the thermal pressures and any compliances are at the volume of 0 K with zero-point motion, and the mean coefficient is the thermal pressure over three times the modulus there.", "Wavevectors q are in the reciprocal axes of the conventional cell.", "The remaining notes are on the crystal's structure and ground state.", "In a wide-gap oxide of Ti, V, Nb, Ta, Mo or W, the gap in r²SCAN is typically 0 to 15% below the measured edge of absorption, by our tests."], "structure": {"cell": {"a": 5.054, "c": 13.879}, "sites": [["Mg", "6c", 0, 0, 0.1454], ["Ti", "6c", 0, 0, 0.356], ["O", "18f", 0.0177, 0.3717, 0.92]], "relaxed_in": "r²SCAN", "starting_structure": "a measured one from the Crystallography Open Database"}, "values": {"mean_linear_expansion_at_300_K_1e-6_per_K": 8.2, "expansion_by_axis_at_300_K_1e-6_per_K": {"a": 6.9, "b": 6.9, "c": 10.7}, "thermal_pressure_by_axis_at_300_K_MPa_per_K": {"a": 4.2, "b": 4.2, "c": 4.1}, "compliances_at_0_K_per_TPa": {"S11 + S12": 2.37, "S13": -0.74, "S33": 4.09}, "mean_linear_expansion_by_temperature_1e-6_per_K": {"100 K": 2.3, "200 K": 6.2, "300 K": 8.2, "400 K": 9.2, "500 K": 9.7, "700 K": 10.2, "1000 K": 10.5, "1300 K": 10.7}, "mean_linear_expansion_from_300_to_1000_K_1e-6_per_K": 9.9, "fully_quasi_harmonic_expansion_at_300_K_1e-6_per_K": 8.4, "mean_gruneisen_parameter_at_300_K": 1.42, "mean_frequency_by_third_of_the_modes_cm-1": {"lowest": 227, "middle": 372, "highest": 599}, "gruneisen_parameter_by_third_of_the_modes": {"lowest": 1.4, "middle": 1.7, "highest": 1.1}, "part_of_mean_expansion_by_third_of_the_modes_1e-6_per_K": {"lowest": 3.3, "middle": 3.4, "highest": 1.5}, "thermal_pressure_at_300_K_MPa_per_K": 4.2, "zero_point_swelling_percent_of_volume": 0.89, "volume_at_300_K_Å3_per_atom": 10.36, "density_at_300_K_g_per_cm3": 3.85, "static_bulk_modulus_GPa": 177, "bulk_modulus_at_0_K_GPa": 171, "bulk_modulus_at_300_K_GPa": 168, "heat_capacity_at_constant_pressure_at_300_K_J_per_K_mol_atoms": 18.5, "specific_heat_at_300_K_J_per_g_K": 0.77, "calculated_wavevectors": [{"at": "q = (1/2, 0, 1/2)", "modes_as_cm-1_and_gruneisen_parameter": [[133, 1.5], [164, 1.7], [164, 1.0], [199, 0.59], [211, 1.22], [226, 1.73], [285, 1.09], [286, 0.9], [291, 2.15], [311, 2.05], [312, 1.5], [329, 1.33], [332, 1.92], [346, 1.85], [354, 1.53], [375, 1.52], [383, 2.04], [414, 1.34], [431, 1.92], [444, 1.76], [446, 0.68], [484, 0.96], [484, 1.86], [528, 1.27], [577, 1.22], [598, 1.17], [670, 1.08], [687, 1.02], [739, 0.86], [781, 0.82]]}]}, "measured": ["The measured bulk modulus is 161 GPa, by x-ray diffraction under pressure, on a single crystal (quoted by Okada et al., American Mineralogist, 2008).", "The measured heat capacity is 18.61 J/(K·mol of atoms), at 298 K (assessed by Robie and Hemingway, U.S. Geological Survey Bulletin 2131, 1995).", "Measured: density 3.896 g/cm³ (geikielite, rhombohedral, X-ray).", "Measured: density 3.84 g/cm³ (rhombohedral).", "Measured: heat capacity 91.88 J/(mol K), or 18.38 J/(K·mol of atoms) (298 K).", "Measured: heat capacity 91.5 J/(mol K) (298 K).", "Measured: heat capacity 91.88 J/(mol K) (298 K).", "Measured: linear thermal expansion coefficient 9.2 10⁻⁶/K (313 to 673 K, commercial dielectric ceramic grade).", "Measured: linear thermal expansion coefficient 7.9 10⁻⁶/K (powder, in the basal plane, 298 to 473 K, high-temperature XRD).", "Measured: linear thermal expansion coefficient 12 10⁻⁶/K (geikielite, along c, 298 K, 25 C value of fit over 23-1212 C, neutron diffraction).", "Measured: linear thermal expansion coefficient 12.4 10⁻⁶/K (along c).", "Measured: volume 10.26 Å³/atom (diffraction).", "Measured: volume 10.25 Å³/atom (diffraction)."], "ground_state": {"method": "r²SCAN", "program": "dft", "energy_above_hull_meV_per_atom": 0, "magnetic_order": "none"}, "notes_on_the_results": {"notes": ["The wavevectors were chosen by the learned potentials PET-OMAD and PET-MAD, which give 9.5 and 9.3 × 10⁻⁶/K for the mean coefficient, on structures that the potentials relaxed and DFT didn't. In our tests such a set typically missed a denser one's mean coefficient by 1%, and one time in ten by 4%, and an axis by three times as much.", "No mode at these wavevectors has a negative Grüneisen parameter.", "In DFT the crystal has no imaginary mode at the wavevectors that were calculated for these numbers, near the volume that zero-point motion gives it. It is stable throughout the zone in the learned potentials PET-OMAD, PET-MAD and PET-OMat, on structures that the potentials relaxed and DFT didn't.", "A separate calculation of its harmonic spectrum, by frozen waves, found no imaginary mode at its own wavevectors."]}, "run_times": {"this_property": ["The learned potential PET-OMAD, relaxation, and quasi-harmonic phonons in supercells (10-atom unit cell): 72 s on 4 vCPUs (Intel Xeon).", "The learned potential PET-MAD, relaxation, and quasi-harmonic phonons in supercells (10-atom unit cell): 87 s on 4 vCPUs (Intel Xeon).", "The learned potential PET-OMat, relaxation, and quasi-harmonic phonons in supercells (10-atom unit cell): 71 s on 4 vCPUs (Intel Xeon).", "r²SCAN single point, 84 runs: from 6 s (10 atoms, 6×6×6 k-mesh) to 30 s (20 atoms, 60 k-points) on 4 vCPUs (AMD EPYC), summing to 30 min.", "Together these used 2.2 vCPU-hours."]}}